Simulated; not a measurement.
{"formula": "FeAl5", "space_group": "I4/mcm", "property": "relaxed structure and formation energy", "method": {"name": "r²SCAN", "program": "dft", "known_error": "On magnetic metals in our tests, it missed measured formation enthalpies by 0.08 eV per atom and volumes by 2% on average. Its competing phases and elements may have used one too. Put on one zero, their energies agreed within 0.13 meV per atom in nine of ten, but about one magnetic run in fifty ended in another state."}, "notes": ["A learned potential took the relaxation's first steps, and DFT finished it. No distortion of lower symmetry was looked for, except any that an order of spins or orbitals brings, so the crystal may be unstable against one.", "The hull is built from a list of measured and predicted phases of these elements, in the same method. Most of those were relaxed by a learned potential and then loosely by DFT, which in a few left the potential's cell as it was.", "In our tests the cohesive energies of 22 transition metals missed by 0.4 eV per atom on average, and a compound carries its elements' errors in proportion.", "The states at the Fermi level are averaged over about 0.1 eV.", "A label such as Al1 counts that element's sites, in the structure's order.", "The formation energy is relative to ferromagnetic bcc Fe and fcc Al.", "Our list of phases has no other structure of this formula, so none was compared.", "r²SCAN puts the magnetic metals Cr, Fe and Co too low in energy beside many of their compounds, so one that has been made can seem unstable, most of all where that element is among its competing phases. In our tests, the formation energies of CoSb, Co₂P, Zr₂Co, HfCo₂, FeGe, FeSi and Cr₃Si lay about 0.1 to 0.2 eV per atom above measured ones, but those of Pt's alloys with Cr or Fe (CrPt₃, FePt, FePt₃ and Fe₃Pt) lay about as far below.", "r²SCAN can give a metal moments that are too large, or that the real one lacks, and can choose the wrong order."], "structure": {"cell": {"a": 6.279, "c": 9.54}, "sites": [["Fe", "4a", 0, 0, 0.25], ["Al", "4c", 0, 0, 0], ["Al", "16l", 0.1557, 0.6557, 0.148]], "relaxed_in": "r²SCAN", "before_relaxation": {"source": "a calculated one from the Alexandria database", "space_group": "I4/mcm", "cell": {"a": 6.267, "c": 9.608}, "sites": [["Fe", "4a", 0, 0, 0.25], ["Al", "4c", 0, 0, 0], ["Al", "16l", 0.1574, 0.6574, 0.1463]]}}, "values": {"formation_energy_eV_per_atom": -0.103, "energy_above_hull_meV_per_atom": 53, "cohesive_energy_eV_per_atom": 3.87, "band_gap_eV": 0.0, "states_at_fermi_level_per_eV_per_atom": 0.32, "unenhanced_sommerfeld_coefficient_mJ_per_K2_per_mol_of_atoms": 0.75, "density_g_per_cm3": 3.37, "volume_Å3_per_atom": 15.67, "magnetic_order": "antiferromagnetic", "kind_of_order_is_decided_in_this_method": true, "net_moment_μB_per_formula_unit": 0.0, "dimensions_of_bonding": 3, "is_polar": false, "nearest_neighbours_Å": {"Fe–Al": 2.38}, "neighbours": {"Fe": "10 Al (2 at 2.38 and 8 at 2.56 Å)", "Al1": "2 Fe at 2.38 Å (180° apart) and 8 Al at 2.76 Å", "Al2": "2 Fe at 2.56 Å and 7 Al at 2.57 to 2.82 Å"}, "lowest_mixture_of_other_formulas": [{"formula": "Fe4Al13", "space_group": "C2/m", "share_of_atoms": 0.708, "formation_energy_eV_per_atom": -0.221, "structure_is_from": "the Materials Project"}, {"formula": "Al", "share_of_atoms": 0.292}], "energy_above_that_mixture_meV_per_atom": 53}, "notes_on_the_results": {"notes": ["The relaxed crystal is itself among the listed phases, one from Alexandria."]}, "run_times": {"relaxation_and_ground_state": ["The learned potential PET-OMat, first guess at the structure, which DFT may not use (12 atoms): 9 s on 4 vCPUs (AMD EPYC).", "r²SCAN single point, 7 runs (12 atoms): from 5 s (245 k-points, light settings) to 13 s (200 k-points, spin-polarised, light settings) on 4 vCPUs (AMD EPYC), summing to 65 s.", "r²SCAN single point, 12 runs (spin-polarised): from 5 s (24 atoms, 100 k-points, light settings) to 37 s (48 atoms, 128 k-points) on 16 vCPUs (AMD EPYC), summing to 2.6 min.", "r²SCAN relaxation, 3 runs (spin-polarised, 5 steps): from 12 s (12 atoms, 200 k-points) to 32 s (48 atoms, 50 k-points) on 16 vCPUs (AMD EPYC), summing to 59 s.", "r²SCAN single point (12 atoms, 245 k-points, spin-polarised, light settings): 50 s on 4 vCPUs (AMD EPYC).", "r²SCAN single point with band energies (24 atoms, 256 k-points, bands at 72 k-points, spin-polarised): 25 s on 16 vCPUs (AMD EPYC).", "Together these used 73 vCPU-minutes."]}}